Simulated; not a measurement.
{"series": "Selective deposition: HfCp₂Me₂ [bis(cyclopentadienyl)dimethylhafnium], with no inhibitor, on two surfaces. The first is each member in turn, and the second is amorphous SiO₂ with 4.1 OH per nm²", "what_changes": "the first surface", "about": "These values are gathered from the members' own records, and the series may have further members that aren't given here. A pair of members is compared in the methods that have both. The methods disagree on it if two put it in opposite orders, each by more than any stated margin, and it's otherwise too close to tell if one is within that margin. Signs are counted likewise. A percentage is null where the mean size is within the margin. Agreement between methods doesn't show that they're right.", "quantities": [{"quantity": "log₁₀ of the precursor's uptake on the first surface over that on the second, at 250 °C", "methods_and_checks": ["Plane-wave PAW DFT, on periodic slabs. Learned potentials quenched any glass and proposed the poses and paths, and r²SCAN+rVV10 refined the lowest, so it gives the structures, bond lengths and charges. The other functionals' energies are single points on those structures, with hybrids only where the slab has a gap. A lower pose or path may exist, and only a few sorts of first reaction were searched. Rates are by transition-state theory, with the precursor at 10 Pa, and some vibrations only estimated. They can't exceed the collisions, so methods that reach that limit agree whatever their barriers. The precursor's uptake is how often an empty site gains it for at least a second. Where the bound molecule stays that long, every collision is assumed to count, less any that a calculated saddle before that state turns back. Otherwise it's the collisions times the chance of its likeliest reaction that leaves its central atom there. It has a range where a product can fall back or carry that atom off, or where the whole molecule, if it ignored its neighbours, would fill most sites but leaves within a second, as the further step that uses that state up takes a second or no time. Where r²SCAN+rVV10 has a by-product leave within that second, its calculated exit is the further step, and gives no range. A method that gives a member such a range has no value for it, so the tallies leave it out, and can overstate the agreement. An H that splits off on a metal is assumed not to return. rev-vdW-DF2 and optB88-vdW are close kin, so their agreement shows little. A star marks what is bound to the surface, and ·H a molecule or ligand that has taken up a hydrogen. This method's transition states missed our check against measurements: r²SCAN+rVV10 put 18 of 19, mostly of small molecules on silicon and metals, lower against the gas than experiments do, and was off by 0.38 eV on average (76% of their mean size, or 3.7 decades in a rate at 250 °C), and rev-vdW-DF2 by 0.30 eV (59%). A second check judged r²SCAN+rVV10's mean errors by pass marks that we fixed beforehand. Its measurements are mostly of small molecules, and its desorptions mostly of weakly bound ones, near 200 K. The 55 free-energy barriers to desorption from metals were 22% off, mostly too high, which passes, but is no better than guessing one value for all (rev-vdW-DF2 was 30% off, mostly too low, and misses). Without Au and Ag r²SCAN+rVV10's error is 32%, which would miss. The 31 on bare oxides and graphite were 18% off, which passes (rev-vdW-DF2 was 29% off, and misses). The 20 prefactors of desorption were 1.5 decades off, mostly too high, which only just passes, but is no better than guessing one value for all. The 16 free-energy barriers to a first reaction on metals were 26% off, mostly too low, which misses (rev-vdW-DF2 was 26% off, mostly too low, and misses). The 14 free-energy barriers to a layer's decomposition on metals were 51% off, mostly too high, which misses, and is no better than guessing one value for all (rev-vdW-DF2 was 50% off, and misses). The worst was four times too high, in a perfect layer that left its fragments no free site, and 3 more layers gave no value. The 10 chances that a precursor reacts at a collision were 4.2 decades off, too high in 8, which misses, and is no better than guessing one value for all (rev-vdW-DF2 was 4.0 decades off, too high in 8, and misses). About half of those references are our estimates from the dose that saturates a face, whereas the calculation is for its best site. The 12 chances that H₂ or CH₄ reacts at a collision with a metal were 1.6 decades off, too high in 12, which passes (rev-vdW-DF2 was 1.0 decades off, too high in 10, and passes). The 43 full layers' densities were 27% off, which misses. On metals the outcome was right for 42 of 43 molecules that react on heating, and 18 of 27 that leave whole, which misses. Another 5 of its slowest cases hadn't ended. No rate was checked for a precursor of Mo, Ru or Hf, on a native oxide, or for any precursor on a layer. Such calculations failed our test of whether they predict a measured selectivity. A kinetic rule, which we fixed beforehand, turned their energies into a call of growth on one surface, on the other, or with no selectivity. It was right for 22 of 50 published cases (44%), where always saying “no selectivity” is right for 25. Of the 25 selective cases it got 6 and had 3 backwards, and it called 9 of the other 25 selective. Where all the functionals agreed it was right for 19 of 38. On 24 further cases it got 11, as does that same guess. This tests the slabs, the energies and that rule together, and says nothing of any one energy's accuracy. The simpler comparisons of rates that are given here weren't tested themselves, and neither they nor the methods' agreement should be read as a forecast of whether or where a film grows. Each surface is one small, ideal patch, which is taken to stay as it is. A rate is that of the most reactive site that was found, however scarce, so a face with few such sites can seem as reactive as one with many. Steps, grain boundaries, dirt, later reactions, the precursor's decomposition in the gas and the growth of nuclei are left out, so a ratio of first steps' rates isn't a film's selectivity."], "members": [{"member": "Cu₂O(100) with 5.6 bridging OH per nm² (a model of copper's native oxide)", "note": "By r²SCAN+rVV10, on oxidised Cu the precursor is taken up by reacting (O–H* + HfCp₂Me₂ → O–Hf(C₅H₅)₂Me* + CH₄), at about 10^3 s⁻¹. On oxidised Cu the precursor also reacts to give a molecule that is taken to leave (HfCp₂Me₂ → Hf(C₅H₅)₂Me* + Me*, with one of the face's OH pulled off it and onto the Hf in the product's settled form, so that the unit has no bond to the face), at about 10^-2 s⁻¹, which doesn't deposit its central atom but may change the surface. On SiO₂ the precursor is taken up by reacting (O–H* + HfCp₂Me₂ → O–Hf(C₅H₅)₂Me* + CH₄), at about 10^4 s⁻¹. Its calculated uptake is within tenfold on the two by r²SCAN+rVV10 and HSE06-D3(BJ), but at least tenfold faster on SiO₂ by rev-vdW-DF2 and optB88-vdW. It's over 1 s⁻¹ on both by all 4 methods. Its reaction on SiO₂ has these doubts. Another proposed path, which might be lower, came to nothing in DFT.", "r²SCAN+rVV10": -0.8, "rev-vdW-DF2": -4.0, "optB88-vdW": -1.8, "HSE06-D3(BJ)": -0.8}, {"member": "Si(100)-(2×1), with one H on each dimer atom", "note": "By r²SCAN+rVV10, on H-terminated Si the precursor is taken up by reacting (Si–H* + HfCp₂Me₂ → Si–Hf(C₅H₅)₂Me* + CH₄), at about 10^-7 s⁻¹. On SiO₂ the precursor is taken up by reacting (O–H* + HfCp₂Me₂ → O–Hf(C₅H₅)₂Me* + CH₄), at about 10^4 s⁻¹. Its calculated uptake is at least tenfold faster on SiO₂ by all 5 methods. Its reaction on SiO₂ has these doubts. Another proposed path, which might be lower, came to nothing in DFT. Our H-terminated Si(100) is taken to keep all its H, but a dimer's loss of H₂ costs only 2.2 eV on average in r²SCAN+rVV10. So a hot face has some bare dimers, whose reactions are left out, and can outweigh those that are given.", "r²SCAN+rVV10": -11.3, "rev-vdW-DF2": -10.8, "optB88-vdW": -9.7, "HSE06-D3(BJ)": -9.1, "ωB97M-V": -11.7}, {"member": "a disordered RuO₂ layer on Ru(0001), with 3.8 OH per nm² (a model of ruthenium's native oxide)", "note": "By r²SCAN+rVV10, on oxidised Ru the precursor is taken up by reacting (HfCp₂Me₂ → Hf(C₅H₅)₂Me* + Me*), at about 10^4 s⁻¹. On SiO₂ the precursor is taken up by reacting (O–H* + HfCp₂Me₂ → O–Hf(C₅H₅)₂Me* + CH₄), at about 10^4 s⁻¹. Its calculated uptake is within tenfold on the two by all 3 methods. It's over 1 s⁻¹ on both by all 3 methods. Its binding on oxidised Ru has these doubts. The search for poses also met a reacted state (HfCp₂Me₂ → HfC₁₁H₁₃* + CH₃*) at about -2.8 eV in r²SCAN+rVV10, below the bound molecule and every product on the surface that is given. No path to it is given, so the molecule may be held more firmly than these values and rates suggest. Its reaction on oxidised Ru has these doubts. Another proposed path, which might be lower, came to nothing in DFT. Its saddle is very loose, or another motion's. Its reaction on SiO₂ has these doubts. Another proposed path, which might be lower, came to nothing in DFT.", "r²SCAN+rVV10": 0.0, "rev-vdW-DF2": 0.1, "optB88-vdW": 0.0}, {"member": "amorphous MoO₃ with 4.1 OH per nm² (a model of molybdenum's native oxide)", "note": "By r²SCAN+rVV10, on oxidised Mo the precursor is taken up by reacting (HfCp₂Me₂ → HfC₁₂H₁₆*, with new covalent bonds), at about 10^4 s⁻¹. On oxidised Mo DFT didn't search for a barrier on the way to that path's start, so the rate may be too high. On SiO₂ the precursor is taken up by reacting (O–H* + HfCp₂Me₂ → O–Hf(C₅H₅)₂Me* + CH₄), at about 10^4 s⁻¹. Its calculated uptake is within tenfold on the two by all 4 methods. It's over 1 s⁻¹ on both by all 4 methods. Its binding on oxidised Mo has these doubts. D3's coefficients for Mo switch near these structures, by a step of about 0.18 eV for each such atom, so HSE06-D3(BJ)'s values are less sure. Its reaction on oxidised Mo has these doubts. The total spin changes on its way, and that crossing wasn't calculated. Its reaction on SiO₂ has these doubts. Another proposed path, which might be lower, came to nothing in DFT.", "r²SCAN+rVV10": 0.0, "rev-vdW-DF2": 0.1, "optB88-vdW": 0.0, "HSE06-D3(BJ)": 0.0}, {"member": "amorphous Si₃N₄ with 4.3 NH₂ and 4.3 NH per nm²", "note": "By r²SCAN+rVV10, on Si₃N₄ the precursor is taken up by reacting (N–H* + HfCp₂Me₂ → N–Hf(C₅H₅)₂Me* + CH₄), at about 10^-4 s⁻¹. On SiO₂ the precursor is taken up by reacting (O–H* + HfCp₂Me₂ → O–Hf(C₅H₅)₂Me* + CH₄), at about 10^4 s⁻¹. Its calculated uptake is at least tenfold faster on SiO₂ by all 5 methods. Its reaction on SiO₂ has these doubts. Another proposed path, which might be lower, came to nothing in DFT.", "r²SCAN+rVV10": -7.9, "rev-vdW-DF2": -9.0, "optB88-vdW": -7.0, "HSE06-D3(BJ)": -6.7, "ωB97M-V": -8.4}, {"member": "amorphous WO₃ with 4.1 OH per nm² (a model of tungsten's native oxide)", "note": "By r²SCAN+rVV10, on oxidised W the precursor is taken up by reacting (O–H* + HfCp₂Me₂ → O–Hf(C₅H₅)₂Me* + CH₄), at about 10^4 s⁻¹. On SiO₂ the precursor is taken up by reacting (O–H* + HfCp₂Me₂ → O–Hf(C₅H₅)₂Me* + CH₄), at about 10^4 s⁻¹. Its calculated uptake is within tenfold on the two by all 4 methods. It's over 1 s⁻¹ on both by all 4 methods. Its binding on oxidised W has these doubts. D3's coefficients for W switch near these structures, by a step of about 0.13 eV for each such atom, so HSE06-D3(BJ)'s values are less sure. Its reaction on oxidised W has these doubts. Another proposed path, which might be lower, came to nothing in DFT. Its reaction on SiO₂ has these doubts. Another proposed path, which might be lower, came to nothing in DFT.", "r²SCAN+rVV10": 0.0, "rev-vdW-DF2": -0.1, "optB88-vdW": 0.0, "HSE06-D3(BJ)": 0.0}, {"member": "bare C54-TiSi₂(001)", "note": "By r²SCAN+rVV10, on TiSi₂(001) the precursor is taken up by reacting (HfCp₂Me₂ → Hf(C₅H₅)Me₂* + C₅H₅*), at about 10^4 s⁻¹. On SiO₂ the precursor is taken up by reacting (O–H* + HfCp₂Me₂ → O–Hf(C₅H₅)₂Me* + CH₄), at about 10^4 s⁻¹. Its calculated uptake is within tenfold on the two by all 3 methods. It's over 1 s⁻¹ on both by all 3 methods. Its binding on TiSi₂(001) has these doubts. The face has rearranged under the bound molecule, in that 5 of its Si–Si and 2 of its Ti–Si bonds parted. The binding includes that, and no barrier to it was searched for. The lowest pose, at -1.70 eV in r²SCAN+rVV10, has one of the molecule's own bonds open. It isn't taken as the bound molecule, as a reaction's path opens such a bond on its way. That can be easy, and a molecule that settles in that pose is held more firmly, and may face higher barriers, than is given. Its reaction on SiO₂ has these doubts. Another proposed path, which might be lower, came to nothing in DFT.", "r²SCAN+rVV10": 0.0, "rev-vdW-DF2": 0.1, "optB88-vdW": 0.0}, {"member": "bare Co(0001)", "note": "By r²SCAN+rVV10, on Co(0001) the precursor is taken up by reacting (HfCp₂Me₂ → C₁₂H₁₅Hf* + H*, by C–H scission), at about 10^4 s⁻¹. On Co(0001) that holds only if the H that it loses doesn't return. On SiO₂ the precursor is taken up by reacting (O–H* + HfCp₂Me₂ → O–Hf(C₅H₅)₂Me* + CH₄), at about 10^4 s⁻¹. Its calculated uptake is within tenfold on the two by all 3 methods. It's over 1 s⁻¹ on both by all 3 methods. Its reaction on Co(0001) has these doubts. On its path the molecule comes near its periodic image, so the values include that contact. Its reaction on SiO₂ has these doubts. Another proposed path, which might be lower, came to nothing in DFT.", "r²SCAN+rVV10": 0.0, "rev-vdW-DF2": 0.1, "optB88-vdW": 0.0}, {"member": "bare Cu(111)", "note": "By r²SCAN+rVV10, on Cu(111) the precursor is taken up by reacting (HfCp₂Me₂ → C₁₂H₁₅Hf* + H*, by C–H scission), at about 10^-2 s⁻¹, or at very roughly 10^1 s⁻¹ if the product of another path (HfCp₂Me₂ → Hf(C₅H₅)₂Me* + Me*), which can fall back, is used up at once. On Cu(111) that holds only if the H that it loses doesn't return, which is unlikely unless it reacts further, as the step is uphill in free energy even with that H gone as H₂. On SiO₂ the precursor is taken up by reacting (O–H* + HfCp₂Me₂ → O–Hf(C₅H₅)₂Me* + CH₄), at about 10^4 s⁻¹. Its calculated uptake is at least tenfold faster on SiO₂ by all 3 methods. Its reaction on Cu(111) has these doubts. Its reaction energy is that of a lower form of the product, to which no way was calculated. Its reaction on SiO₂ has these doubts. Another proposed path, which might be lower, came to nothing in DFT."}, {"member": "bare Mo(110)", "note": "By r²SCAN+rVV10, on Mo(110) the precursor binds by 2.2 eV and stays, and is assumed to be taken up at every collision, which is an upper limit, as any barrier on its way in is left out. On Mo(110) its bound state already has a bond far longer than in the gas, and so is partly reacted. On SiO₂ the precursor is taken up by reacting (O–H* + HfCp₂Me₂ → O–Hf(C₅H₅)₂Me* + CH₄), at about 10^4 s⁻¹. Its calculated uptake is within tenfold on the two by all 3 methods. It's over 1 s⁻¹ on both by all 3 methods. Its binding on Mo(110) has these doubts. The bound molecule has a bond far longer than in the gas (Hf–C, by 23%), so it's only loosely called whole. Its reaction on SiO₂ has these doubts. Another proposed path, which might be lower, came to nothing in DFT.", "r²SCAN+rVV10": 0.0, "rev-vdW-DF2": 0.1, "optB88-vdW": 0.0}, {"member": "bare Pt(111)", "note": "By r²SCAN+rVV10, on Pt(111) the precursor binds by 2.2 eV and stays, and is assumed to be taken up at every collision, which is an upper limit, as any barrier on its way in is left out. On SiO₂ the precursor is taken up by reacting (O–H* + HfCp₂Me₂ → O–Hf(C₅H₅)₂Me* + CH₄), at about 10^4 s⁻¹. Its calculated uptake is within tenfold on the two by all 3 methods. It's over 1 s⁻¹ on both by all 3 methods. Its binding on Pt(111) has these doubts. The lowest pose, at -2.47 eV in r²SCAN+rVV10, has one of the molecule's own bonds open. It isn't taken as the bound molecule, as a reaction's path opens such a bond on its way. That can be easy, and a molecule that settles in that pose is held more firmly, and may face higher barriers, than is given. The program warned of the electronic state or energy of the bound molecule (unconfirmed nonmagnetic state). Its reaction on SiO₂ has these doubts. Another proposed path, which might be lower, came to nothing in DFT.", "r²SCAN+rVV10": 0.0, "rev-vdW-DF2": 0.1, "optB88-vdW": 0.0}, {"member": "bare TiN(100)", "note": "By r²SCAN+rVV10, on TiN(100) the precursor is taken up by reacting (HfCp₂Me₂ → Hf(C₅H₅)Me₂* + C₅H₅*), at about 10^-5 s⁻¹, or at about 10^-1 s⁻¹ if the product of another path (HfCp₂Me₂ → C₁₂H₁₅Hf* + H*, by C–H scission, with the H going to the face's N), which can fall back, is used up at once. On SiO₂ the precursor is taken up by reacting (O–H* + HfCp₂Me₂ → O–Hf(C₅H₅)₂Me* + CH₄), at about 10^4 s⁻¹. Its calculated uptake is at least tenfold faster on SiO₂ by all 3 methods. Its reaction on TiN(100) has these doubts. Its reaction energy is that of a lower form of the product, to which no way was calculated. Its reaction on SiO₂ has these doubts. Another proposed path, which might be lower, came to nothing in DFT."}, {"member": "bare W(110)", "note": "By r²SCAN+rVV10, on W(110) the precursor binds by 4.4 eV and stays, and is assumed to be taken up at every collision, which is an upper limit, as any barrier on its way in is left out. On W(110) its bound state already has a bond far longer than in the gas, and so is partly reacted. On SiO₂ the precursor is taken up by reacting (O–H* + HfCp₂Me₂ → O–Hf(C₅H₅)₂Me* + CH₄), at about 10^4 s⁻¹. Its calculated uptake is within tenfold on the two by all 3 methods. It's over 1 s⁻¹ on both by all 3 methods. Its binding on W(110) has these doubts. The bound molecule has a bond far longer than in the gas (Hf–C, by 99%), so it's only loosely called whole. Its binding, and the barriers that count from it, are those of a molecule that has already opened or partly come apart. Its reaction on SiO₂ has these doubts. Another proposed path, which might be lower, came to nothing in DFT.", "r²SCAN+rVV10": 0.0, "rev-vdW-DF2": 0.1, "optB88-vdW": 0.0}, {"member": "bare cubic TaN(100), distorted", "note": "By r²SCAN+rVV10, on TaN(100) the precursor is taken up by reacting (HfCp₂Me₂ → HfC₁₁H₁₃* + CH₃*), at about 10^4 s⁻¹. On TaN(100) part of that reaction's way has no calculated top, so the rate may be too high. On SiO₂ the precursor is taken up by reacting (O–H* + HfCp₂Me₂ → O–Hf(C₅H₅)₂Me* + CH₄), at about 10^4 s⁻¹. Its calculated uptake is within tenfold on the two by r²SCAN+rVV10, but left undecided between the two by rev-vdW-DF2 and optB88-vdW. It's over 1 s⁻¹ on both by all 3 methods. Its binding on TaN(100) has these doubts. One of its paths starts from a minimum at about -2.2 eV in r²SCAN+rVV10, which lies below the bound molecule but wasn't counted as whole. A molecule that settles there is held more firmly, and may face higher barriers, than is given. The single point of the bound molecule has a force of 0.15 eV/Å, where the run that made its structure had 0.02. That run had no spin, and the single point has moments. Its reaction on TaN(100) has these doubts. Its reaction on SiO₂ has these doubts. Another proposed path, which might be lower, came to nothing in DFT. Our TaN(100) has only three planes, which may be too few. ", "r²SCAN+rVV10": -0.1}]}, {"quantity": "the precursor's binding energy on the first clean surface less that on the second, in eV, which is negative where the first binds it more strongly", "methods_and_checks": ["Plane-wave PAW DFT, on periodic slabs. Learned potentials quenched any glass and proposed the poses and paths, and r²SCAN+rVV10 refined the lowest, so it gives the structures, bond lengths and charges. The other functionals' energies are single points on those structures, with hybrids only where the slab has a gap. A lower pose or path may exist, and only a few sorts of first reaction were searched. This method's transition states missed our check against measurements: r²SCAN+rVV10 put 18 of 19, mostly of small molecules on silicon and metals, lower against the gas than experiments do, and was off by 0.38 eV on average (76% of their mean size, or 3.7 decades in a rate at 250 °C), and rev-vdW-DF2 by 0.30 eV (59%). A second check judged r²SCAN+rVV10's mean errors by pass marks that we fixed beforehand. Its measurements are mostly of small molecules, and its desorptions mostly of weakly bound ones, near 200 K. The 55 free-energy barriers to desorption from metals were 22% off, mostly too high, which passes, but is no better than guessing one value for all (rev-vdW-DF2 was 30% off, mostly too low, and misses). Without Au and Ag r²SCAN+rVV10's error is 32%, which would miss. The 31 on bare oxides and graphite were 18% off, which passes (rev-vdW-DF2 was 29% off, and misses). The 20 prefactors of desorption were 1.5 decades off, mostly too high, which only just passes, but is no better than guessing one value for all. The 16 free-energy barriers to a first reaction on metals were 26% off, mostly too low, which misses (rev-vdW-DF2 was 26% off, mostly too low, and misses). The 14 free-energy barriers to a layer's decomposition on metals were 51% off, mostly too high, which misses, and is no better than guessing one value for all (rev-vdW-DF2 was 50% off, and misses). The worst was four times too high, in a perfect layer that left its fragments no free site, and 3 more layers gave no value. The 10 chances that a precursor reacts at a collision were 4.2 decades off, too high in 8, which misses, and is no better than guessing one value for all (rev-vdW-DF2 was 4.0 decades off, too high in 8, and misses). About half of those references are our estimates from the dose that saturates a face, whereas the calculation is for its best site. The 12 chances that H₂ or CH₄ reacts at a collision with a metal were 1.6 decades off, too high in 12, which passes (rev-vdW-DF2 was 1.0 decades off, too high in 10, and passes). The 43 full layers' densities were 27% off, which misses. On metals the outcome was right for 42 of 43 molecules that react on heating, and 18 of 27 that leave whole, which misses. Another 5 of its slowest cases hadn't ended. No rate was checked for a precursor of Mo, Ru or Hf, on a native oxide, or for any precursor on a layer. These are calculated steps on ideal slabs, and no forecast of whether or where a film grows, even where the methods agree. A rule that we built on such steps called 22 of 50 published cases of selective deposition rightly (44%), where always saying “no selectivity” gets 25."], "members": [{"member": "Cu₂O(100) with 5.6 bridging OH per nm² (a model of copper's native oxide)", "r²SCAN+rVV10": 0.22, "rev-vdW-DF2": 0.34, "optB88-vdW": 0.45, "HSE06-D3(BJ)": 0.24}, {"member": "Si(100)-(2×1), with one H on each dimer atom", "note": "Our H-terminated Si(100) is taken to keep all its H, but a dimer's loss of H₂ costs only 2.2 eV on average in r²SCAN+rVV10. So a hot face has some bare dimers, whose reactions are left out, and can outweigh those that are given.", "r²SCAN+rVV10": 0.67, "rev-vdW-DF2": 0.58, "optB88-vdW": 0.73, "HSE06-D3(BJ)": 0.67, "ωB97M-V": 0.62}, {"member": "a disordered RuO₂ layer on Ru(0001), with 3.8 OH per nm² (a model of ruthenium's native oxide)", "note": "Its binding on oxidised Ru has these doubts. The search for poses also met a reacted state (HfCp₂Me₂ → HfC₁₁H₁₃* + CH₃*) at about -2.8 eV in r²SCAN+rVV10, below the bound molecule and every product on the surface that is given. No path to it is given, so the molecule may be held more firmly than these values and rates suggest.", "r²SCAN+rVV10": -0.5, "rev-vdW-DF2": -0.22, "optB88-vdW": -0.17}, {"member": "amorphous MoO₃ with 4.1 OH per nm² (a model of molybdenum's native oxide)", "note": "Its binding on oxidised Mo has these doubts. D3's coefficients for Mo switch near these structures, by a step of about 0.18 eV for each such atom, so HSE06-D3(BJ)'s values are less sure. The whole molecule has no bond to the face, but it also reacts there with no barrier, so this binding understates its affinity.", "r²SCAN+rVV10": 0.29, "rev-vdW-DF2": 0.31, "optB88-vdW": 0.41, "HSE06-D3(BJ)": 0.41}, {"member": "amorphous Si₃N₄ with 4.3 NH₂ and 4.3 NH per nm²", "r²SCAN+rVV10": 0.34, "rev-vdW-DF2": 0.36, "optB88-vdW": 0.46, "HSE06-D3(BJ)": 0.37, "ωB97M-V": 0.32}, {"member": "amorphous WO₃ with 4.1 OH per nm² (a model of tungsten's native oxide)", "note": "Its binding on oxidised W has these doubts. D3's coefficients for W switch near these structures, by a step of about 0.13 eV for each such atom, so HSE06-D3(BJ)'s values are less sure.", "r²SCAN+rVV10": 0.25, "rev-vdW-DF2": 0.25, "optB88-vdW": 0.33, "HSE06-D3(BJ)": 0.48}, {"member": "bare C54-TiSi₂(001)", "note": "Its binding on TiSi₂(001) has these doubts. The face has rearranged under the bound molecule, in that 5 of its Si–Si and 2 of its Ti–Si bonds parted. The binding includes that, and no barrier to it was searched for. The lowest pose, at -1.70 eV in r²SCAN+rVV10, has one of the molecule's own bonds open. It isn't taken as the bound molecule, as a reaction's path opens such a bond on its way. That can be easy, and a molecule that settles in that pose is held more firmly, and may face higher barriers, than is given.", "r²SCAN+rVV10": -0.43, "rev-vdW-DF2": -0.31, "optB88-vdW": -0.15}, {"member": "bare Co(0001)", "r²SCAN+rVV10": -0.13, "rev-vdW-DF2": 0.07, "optB88-vdW": 0.39}, {"member": "bare Cu(111)", "r²SCAN+rVV10": 0.27, "rev-vdW-DF2": 0.39, "optB88-vdW": 0.57}, {"member": "bare Mo(110)", "note": "Its binding on Mo(110) has these doubts. The bound molecule has a bond far longer than in the gas (Hf–C, by 23%), so it's only loosely called whole.", "r²SCAN+rVV10": -0.98, "rev-vdW-DF2": -0.78, "optB88-vdW": -0.2}, {"member": "bare Pt(111)", "note": "Its binding on Pt(111) has these doubts. The lowest pose, at -2.47 eV in r²SCAN+rVV10, has one of the molecule's own bonds open. It isn't taken as the bound molecule, as a reaction's path opens such a bond on its way. That can be easy, and a molecule that settles in that pose is held more firmly, and may face higher barriers, than is given. The program warned of the electronic state or energy of the bound molecule (unconfirmed nonmagnetic state).", "r²SCAN+rVV10": -0.99, "rev-vdW-DF2": -0.55, "optB88-vdW": -0.25}, {"member": "bare TiN(100)", "r²SCAN+rVV10": 0.19, "rev-vdW-DF2": 0.28, "optB88-vdW": 0.45}, {"member": "bare W(110)", "note": "Its binding on W(110) has these doubts. The bound molecule has a bond far longer than in the gas (Hf–C, by 99%), so it's only loosely called whole. Its binding, and the barriers that count from it, are those of a molecule that has already opened or partly come apart.", "r²SCAN+rVV10": -3.21, "rev-vdW-DF2": -2.71, "optB88-vdW": -1.92}, {"member": "bare cubic TaN(100), distorted", "note": "Its binding on TaN(100) has these doubts. One of its paths starts from a minimum at about -2.2 eV in r²SCAN+rVV10, which lies below the bound molecule but wasn't counted as whole. A molecule that settles there is held more firmly, and may face higher barriers, than is given. The single point of the bound molecule has a force of 0.15 eV/Å, where the run that made its structure had 0.02. That run had no spin, and the single point has moments. Our TaN(100) has only three planes, which may be too few. ", "r²SCAN+rVV10": -0.03, "rev-vdW-DF2": 0.07, "optB88-vdW": 0.31}]}]}